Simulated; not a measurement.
{"formula": "Ti5Ge1.5Ga1.5", "space_group": "P6_3/mcm", "property": "random alloy", "of": {"alloy": "Ti5(Ge1-xGax)3", "x": 0.5}, "method": {"name": "r²SCAN on a special quasirandom cell of 64 atoms, at 0 K and without the entropy of mixing", "program": "The DFT code, and icet 4.0 for the arrangement", "known_error": "We have no test on such alloys, and in our tests on eight alloys of two metals, the mixing energy missed the measured or fitted one by 17 meV per atom on average, and by 48 in Cu–Au."}, "notes": ["In our tests on metals, r²SCAN made strong magnets' moments 14% too large on average, and gave moments to many that have no magnetic order, which can also shift a mixing energy.", "The formation energy is relative to ω-Ti (lower in r²SCAN than its usual form), α-Ga and diamond Ge."], "caution": "Some of these results are doubtful; see the notes after them.", "structure": {"cell": {"a": 7.553, "c": 5.255}, "sites": [["Ti", "4d", "1/3", "2/3", 0], ["Ti", "6g", 0.2453, 0, 0.25], [{"Ge": 0.5, "Ga": 0.5}, "6g", 0.6095, 0, 0.25]], "relaxed_in": "r²SCAN", "starting_structure": "one between the relaxed Ti5Ge3 and Ti5Ga3, both begun in the structure of Ti5Ge3, which is a measured one from the Crystallography Open Database"}, "values": {"mixing_energy_meV_per_atom": -10.0, "interaction_parameter_eV_per_shared_site": -0.107, "formation_energy_eV_per_atom": -0.626, "net_spin_moment_μB_per_atom": 0.09, "mean_sizes_of_spin_moments_in_atomic_spheres_μB": {"Ti": 0.17}, "density_g_per_cm3": 5.79, "volume_Å3_per_atom": 16.23, "volume_above_vegards_law_percent": -0.1}, "ground_state": {"method": "r²SCAN", "program": "dft", "energy_above_hull_meV_per_atom": 3}, "notes_on_the_results": {"notes": ["Those differ slightly, which adds to the error of any difference between the runs, and can by itself fail a check.", "Among measured and predicted phases the hull is of Ti5Ga3 (I4/mcm) and Ti5Ge3 (P6_3/mcm), and lies 13 meV per atom below the end members in this structure, from which the mixing energy is taken.", "The mixing energy takes the end members on the cell's own k-points, and would be −10.0 meV per atom with them on their usual meshes. In our tests on small cells of metals, the k-points left errors of up to 4 meV per atom in the mixing energy.", "The cell's spins were started in the ferromagnetic order that was found for Ti5Ga3. No other start was tried, so a lower state may exist, and a real alloy's spins may be disordered. The mixing energy is taken from each end member's own lowest state, which for Ti5Ge3 has no moments.", "The structure is the supercell's average, in Ti5Ge3's symmetry, and the atoms lie up to 0.05 Å from its sites. A learned potential took the relaxation's first steps, and DFT finished it."]}, "run_times": {"this_property": ["r²SCAN single point, 10 runs (16 atoms): from 8 s (175 k-points, light settings) to 38 s (175 k-points, spin-polarised, light settings) on 4 vCPUs (AMD EPYC), summing to 3.4 min.", "r²SCAN single point, 3 runs (spin-polarised, light settings): from 9 s (16 atoms, 175 k-points) to 50 s (32 atoms, 100 k-points) on 16 vCPUs (AMD EPYC), summing to 96 s.", "r²SCAN relaxation (16 atoms, 175 k-points, 5 steps): 8 s on 16 vCPUs (AMD EPYC).", "r²SCAN single point with band energies (16 atoms, 216 k-points, bands at 104 k-points): 13 s on 16 vCPUs (AMD EPYC).", "The learned potential PET-MAD, first guess at the structure, which DFT may not use (16 atoms): 7 s on 4 vCPUs (AMD EPYC).", "r²SCAN single point, 5 runs (16 atoms): from 23 s (175 k-points, light settings) to 1.7 min (175 k-points, spin-polarised, light settings) on 4 vCPUs (Intel Xeon), summing to 3.7 min.", "r²SCAN single point, 14 runs: from 10 s (16 atoms, 252 k-points, spin-polarised, light settings) to 33 min (64 atoms, 112 k-points, spin-polarised) on 16 vCPUs, summing to 52 min.", "r²SCAN relaxation, 4 runs (spin-polarised): from 24 s (16 atoms, 175 k-points, 4 steps) to 37 min (64 atoms, 48 k-points, 5 steps) on 16 vCPUs (Intel Xeon), summing to 45 min.", "r²SCAN single point, 4 runs (spin-polarised, light settings): from 48 s (16 atoms, 175 k-points) to 3.8 min (32 atoms, 144 k-points) on 16 vCPUs (Intel Xeon), summing to 10 min.", "r²SCAN single point (16 atoms, 175 k-points, spin-polarised, light settings): 3.5 min on 4 vCPUs (Intel Xeon).", "r²SCAN single point with band energies (16 atoms, 480 k-points, bands at 104 k-points, spin-polarised): 37 s on 16 vCPUs (Intel Xeon).", "The learned potential PET-OMat, relaxations of the shaken end members, with the choice of their supercell (64 atoms): 15 s on 4 vCPUs (AMD EPYC).", "icet and the learned potential PET-OMat, search for a special quasirandom structure, and its relaxation to start DFT from (64 atoms): 17 s on 4 vCPUs (AMD EPYC).", "Together these used 30 vCPU-hours.", "Its runs, timed or not, include those on its pure end members."]}}